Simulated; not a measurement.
{"formula": "La4RuCl5", "space_group": "C2/m", "property": "Mössbauer parameters", "of": {"nucleus": "99Ru"}, "method": {"name": "r²SCAN+rVV10", "program": "dft", "known_error": "In our tests its isomer shifts missed 11 measured ones by 0.06 mm/s on average, of a range of 1.9."}, "notes": ["The parameters are for atoms at rest. Velocities are for the γ ray of 89.4 keV. The coupling is eQVzz, for the excited level's tabulated quadrupole moment Q of +231 mb (Stone, IAEA, INDC(NDS)-0833, 2021).", "The isomer shift is against Ru metal, from the density at the nucleus by a straight line that is fitted to the measured shifts of 11 sites. Four of those are complex ions, which we calculated in salts of our own choice. We haven't compared this nucleus's calculated couplings with measured ones."], "caution": "The crystal's structure or ground state is in some doubt; see the notes after the results.", "values": {"sites": {"Ru": {"isomer_shift_mm_per_s": 0.46, "quadrupole_coupling_mm_per_s": 2.47, "Vzz_1e21_V_per_m2": 31.8, "asymmetry": 0.72, "Vzz_axis": "towards a neighbouring La"}}}, "structure": {"cell": {"a": 17.626, "b": 4.319, "c": 8.497, "beta": 115.6}, "sites": [["La", "4i", 0.1548, 0, 0.0616], ["La", "4i", 0.4628, 0, 0.7231], ["Ru", "2a", 0, 0, 0], ["Cl", "2c", 0, 0, 0.5], ["Cl", "4i", 0.292, 0, 0.6816], ["Cl", "4i", 0.3516, 0, 0.1829]], "relaxed_in": "r²SCAN+rVV10", "starting_structure": "a calculated one from the Alexandria database"}, "ground_state": {"method": "r²SCAN+rVV10", "program": "dft", "energy_above_hull_meV_per_atom": 44, "magnetic_order": "none"}, "notes_on_the_results": {"notes": ["By Löwdin's projections, Ru's d orbitals hold 7.38 electrons, and dxy + dx²−y² − (dxz + dyz)/2 − dz² is +0.17, with z along the axis of Vzz. These counts move charge from anions to cations, so they compare only between sites with like neighbours, and to about 0.03 electron. A positive imbalance makes Vzz more positive, but uneven p orbitals, which aren't counted, often outweigh it.", "The remaining notes are on the crystal's structure and ground state.", "The crystal's relaxation moved far from the starting structure."]}, "run_times": {"this_property": ["r²SCAN+rVV10 single point with electric field gradients, 2 runs (10 atoms): 35 s (640 k-points) and 61 s (1,536 k-points) on 16 vCPUs (Intel Xeon).", "r²SCAN+rVV10 single point (10 atoms, 384 k-points): 24 s on 16 vCPUs (AMD EPYC).", "Together these used 32 vCPU-minutes."]}}